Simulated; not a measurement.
{"formula": "Na2CuPS4", "space_group": "I-4", "property": "refractive index and optical absorption", "method": {"name": "r²SCAN by independent particles, moved to HSE06's gap, without excitons, local fields, phonons or spin–orbit coupling", "program": "dft", "known_error": "In our tests on 54 crystals with direct gaps over 1.2 eV, it missed the refractive index measured below the gap by 3% on average, while Abbe numbers were about a quarter too high, and absorption near the edge was often only half the measured."}, "notes": ["The onsets share the error of HSE06's gap. In our tests on 80 compounds of Cu or Ag, HSE06 missed the measured gap by 0.35 eV on average, and was usually too narrow.", "Coordinates of k are in the reciprocal axes of the conventional cell.", "The remaining notes are on the crystal's structure and ground state.", "r²SCAN puts Cu's and Ag's filled d levels too high, so such a compound's gap is typically 0.6 to 1.1 eV too narrow, and can close."], "values": {"refractive_index_at_long_wavelengths": 2.21, "electronic_permittivity": 4.88, "refractive_index_at_589_nm": 2.32, "refractive_index_at_589_nm_by_polarisation": {"across c": 2.35, "along c": 2.25}, "birefringence_at_long_wavelengths": 0.088, "birefringence_at_589_nm": 0.099, "abbe_number": 15, "onset_of_direct_absorption_at_1_per_μm_eV": 3.46, "onset_above_band_gap_eV": 0.08, "onset_of_direct_absorption_at_10_per_μm_eV": 3.6, "direct_absorption_at_589_nm_per_μm": 0, "efficiency_of_an_ideal_solar_cell_0.5_μm_thick_by_direct_absorption_percent": 1.4}, "structure": {"cell": {"a": 6.404, "c": 8.164}, "sites": [["Na", "2a", 0, 0, 0], ["Na", "2c", 0, 0.5, 0.25], ["Cu", "2b", 0, 0, 0.5], ["P", "2d", 0, 0.5, 0.75], ["S", "8g", 0.1626, 0.2834, 0.613]], "relaxed_in": "r²SCAN", "starting_structure": "a calculated one from the Alexandria database"}, "ground_state": {"method": "r²SCAN", "program": "dft", "energy_above_hull_meV_per_atom": 24, "magnetic_order": "none"}, "notes_on_the_results": {"notes": ["Every transition is moved up by 0.95 eV, which makes the least direct gap 3.46 eV, as in HSE06. The band gap in HSE06 is 3.38 eV, and without phonons nothing is absorbed between the two.", "The transition across r²SCAN's least direct gap, at a point near k = (0.19, 0.05, 1), is weak: its Kane energy 2|p|²/m is 0.19 eV, as a mean over polarisations (0.28 across c and 0.00 along c). No transition at that point up to 3.0 eV higher has a mean Kane energy of 1 eV.", "The polarisations' onsets lie close together: their spread, from where one reaches 1 per μm to where all do, is 0.03 eV.", "Up to 10 eV, the mean ε₂, smoothed by 0.1 eV, has peaks of 4.3 at 4.5 eV, 6.6 at 5.1 eV, 7.4 at 7.1 eV and 6.6 at 9.3 eV."]}, "run_times": {"this_property": ["HSE06 single point with band energies (8 atoms, 4×4×4 k-mesh, bands at 3 k-points): 13 s on 16 vCPUs (Intel Xeon).", "r²SCAN single point with independent-particle optics (8 atoms, 108 k-points, 66 bands, k·p interpolation between the k-points): 36 s on 4 vCPUs (Intel Xeon).", "r²SCAN single point with independent-particle optics (8 atoms, 108 k-points, 1 k-point for the optics, 16 empty bands): 12 s on 4 vCPUs (Intel Xeon).", "Together these used 6.7 vCPU-minutes."]}}